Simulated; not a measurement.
{"material": "amorphous SiO₂/largely crystalline HfO₂ with an oxide layer of Sr, at 10.9×10¹⁴ cations/cm²", "family": "thinner and thicker dipole layers between amorphous silica and largely crystalline hafnia", "design": {"dopant": "Sr", "codopant": null, "share": 50, "cations": 12}, "added_cations_1e14_per_cm2": {"Sr": 10.88}, "method": "Learned potentials made this structure. NEP89 quenched the two films, and PET-MAD relaxed them, and then, with every mass set to 25 u, melted the middle of the stack at 5000 K, held it at 3200 K for 4.5 ps, cooled it to 1400 K in 9 ps and then to 100 K, and relaxed it. r²SCAN at 500 eV (PAW, Γ point, dipole correction) then relaxed it for up to 12 steps, towards 0.12 eV/Å. Atoms tagged 0 stayed where the potentials put them, and those tagged 2 moved as one body. The undoped stacks' and crystalline oxides' values were calculated beforehand in the DFT code, with the same PAW files. A threshold shift is the vacuum step of a blank, which is the same stack with a layer of HfO₂, less this stack's. The blank's layer has as many cations as this one. What HSE06 adds to the blank is taken from a blank with eight. No cell was tested for whether bonds still join the silica to the hafnia.", "check_against_measurements": "At this dose the method failed its check. With La, Al and Y, mean shifts from the blank were 0.37 V off, where predicting no shift gives 0.29, though the three came out in the measured order. From the stack with no layer, which wasn't the check's zero, they were 0.20 V off. The measured values were interpolated or scaled from other doses, and the other elements and quantities are unchecked at this one. Measured with Sr alone, in other stacks: the most negative of five caps of unknown dose (Kirsch et al., Applied Physics Letters, 2008), whose shifts were 0.25 to 0.6 V in size (Sivasubramani et al., VLSI Symposium 2007).", "limits": "There is no silicon channel, gate metal or fixed charge, and the layer was put at the interface by hand. The potentials have no explicit long-range electrostatics. PET-MAD's energies favour large dipoles more than r²SCAN's do, so it probably exaggerates differences between layers. The slab's free faces can set its gap. The melt's height is fixed by an assumed volume for each oxide, which the added thickness mostly repeats.", "note": "This is one small glass. Its step scatters from glass to glass by 0.6 to 1.2 V, depending on the layer, so only the mean of many is a prediction. A state's shares are as the DFT code divides it among the atoms, and another division would give other shares.", "zero_of_the_shifts": "The blank only adds HfO₂ to HfO₂, which should shift nothing, yet its vacuum step lies 0.41 ± 0.05 V from that of the stack with no layer, for an unknown cause. So the zero of these shifts is unsure by about that much, and those from the blank were mostly more negative than the measured ones.", "threshold_shift_of_all_cells_V": {"mean": -1.608, "standard_error": 0.092, "cells": 128, "mean_from_the_stack_with_no_layer": -1.198}, "r2SCAN": {"vacuum_step_hafnia_less_silica_eV": -2.454, "slab_gap_eV": 2.896, "highest_filled_state_shares": {"O": 0.94, "Si": 0.04, "Hf": 0.0, "Sr": 0.02}, "lowest_empty_state_shares": {"O": 0.39, "Si": 0.0, "Hf": 0.6, "Sr": 0.0}, "threshold_shift_V": 0.132, "largest_force_left_eV_per_angstrom": 0.118, "dopants": {"Sr": {"effective_coordination_number": 5.6, "oxygen_bond_angstrom": 2.543, "share_of_its_oxygens_on_Si": 0.63, "share_of_its_oxygens_on_Hf": 0.39}}, "Si_O_Si_bridges": 39, "oxygens_on_one_Si": 18, "O_O_bonds": 0}, "structure_from_the_learned_potentials": {"cell_angstrom": [10.5, 10.5, 30.0], "elements": "O O O O O Si Si O Si Si Si Si O O O O O O Si O O O Si O Si Si O Si Si O O O O O O Si O O O O Si O O O O Si Si Si O O O Si Si Si O O O O O O O Si O O O Si O O Si Si O O Hf Hf O Hf Hf O Hf O O O O O Hf O O O O Hf O O Hf Hf Hf Hf Hf O Hf O O Hf Hf O O O O O O O O Hf O O Hf O Hf O O O O O Hf O O Hf O O O O O Hf O O O O Hf O Hf O O O Hf O Sr O O Sr O Sr O O O O O Sr O Sr Sr Sr Sr Sr O Sr O Sr O Sr", "tags": "111000101010110100111100010011000101110011101011010100111101110001110000212121122211121111122121111122212111222222222221211111122122211121121222111111111111111111111111", "positions_angstrom": [[7.547, 0.605, 9.801], [1.195, 8.211, 9.695], [0.194, 8.495, 12.311], [3.056, 2.138, 5.145], [9.836, 2.84, 7.438], [6.588, 8.017, 8.394], [8.453, 4.148, 11.445], [6.633, 6.939, 7.19], [2.626, 8.987, 9.762], [5.746, 5.693, 6.702], [8.789, 3.424, 14.475], [9.728, 3.36, 5.883], [9.485, 9.506, 10.273], [9.126, 4.801, 15.382], [7.892, 8.933, 8.24], [4.345, 3.33, 12.416], [4.562, 0.267, 6.312], [6.863, 2.815, 7.378], [6.533, 6.795, 11.464], [2.778, 6.87, 16.676], [7.538, 2.878, 11.139], [6.533, 7.301, 9.891], [1.737, 2.535, 5.978], [1.404, 1.349, 7.055], [3.181, 6.99, 6.558], [0.183, 5.481, 9.977], [0.522, 5.616, 8.387], [4.098, 9.515, 7.179], [10.478, 8.294, 10.737], [5.53, 9.351, 14.327], [2.936, 9.624, 8.33], [5.341, 8.984, 8.068], [10.031, 4.957, 6.008], [1.003, 1.665, 12.157], [1.696, 6.51, 6.156], [1.663, 1.283, 10.752], [6.384, 6.873, 14.852], [8.245, 8.77, 14.731], [3.284, 7.019, 8.192], [5.412, 4.876, 8.064], [4.502, 2.481, 11.063], [2.209, 10.265, 10.762], [5.133, 6.267, 12.005], [1.871, 3.975, 6.747], [5.495, 1.21, 11.408], [6.883, 3.196, 5.783], [2.11, 7.008, 15.22], [10.41, 5.376, 16.233], [3.531, 8.483, 6.056], [2.751, 6.02, 14.083], [0.426, 2.668, 5.023], [6.767, 8.286, 14.188], [5.512, 3.273, 8.178], [0.095, 1.511, 8.01], [9.566, 4.304, 10.299], [7.604, 5.529, 11.637], [1.473, 5.194, 10.886], [9.826, 6.793, 10.541], [6.562, 4.777, 5.653], [3.009, 2.202, 10.508], [0.62, 1.604, 9.533], [8.604, 10.11, 9.059], [9.449, 0.382, 7.912], [4.343, 6.039, 5.978], [8.344, 2.953, 5.175], [7.162, 1.282, 11.22], [5.26, 3.141, 9.764], [3.697, 8.174, 10.585], [0.892, 5.282, 6.848], [4.426, 1.811, 5.936], [4.299, 2.592, 7.359], [5.72, 2.302, 5.088], [7.427, 1.759, 24.547], [9.26, 0.174, 19.606], [2.174, 0.616, 24.967], [0.49, 8.14, 20.85], [3.926, 1.766, 24.547], [4.257, 6.313, 19.225], [5.798, 10.365, 19.418], [2.171, 5.87, 24.975], [0.424, 3.019, 22.968], [9.174, 8.309, 24.916], [7.751, 3.92, 19.224], [7.511, 9.179, 19.178], [3.678, 3.014, 20.817], [5.679, 0.616, 24.97], [0.43, 6.662, 15.313], [5.779, 9.363, 21.24], [4.201, 2.601, 15.648], [7.654, 2.823, 20.928], [5.666, 3.901, 21.091], [0.422, 5.545, 23.16], [3.922, 7.02, 24.544], [2.466, 0.302, 19.715], [9.175, 9.677, 23.438], [5.878, 5.248, 19.443], [7.474, 7.919, 20.816], [9.179, 4.22, 21.34], [9.198, 5.306, 19.46], [0.607, 1.179, 19.462], [9.172, 5.868, 24.977], [0.424, 1.762, 24.548], [5.676, 9.68, 23.442], [7.218, 1.256, 19.765], [5.674, 5.872, 24.974], [5.799, 6.767, 21.109], [1.044, 4.303, 16.443], [2.699, 0.668, 17.674], [7.427, 0.294, 23.149], [5.674, 3.058, 24.922], [9.175, 3.054, 24.93], [2.173, 9.683, 23.438], [2.171, 8.311, 24.91], [0.423, 8.271, 22.958], [7.425, 7.016, 24.547], [0.423, 0.298, 23.152], [9.174, 4.426, 23.455], [7.434, 3.017, 22.968], [5.67, 8.312, 24.916], [2.055, 6.977, 20.511], [3.925, 8.272, 22.958], [7.218, 3.141, 14.719], [0.531, 2.811, 20.834], [2.159, 9.445, 21.245], [9.115, 9.384, 21.328], [4.166, 2.204, 17.528], [2.241, 1.659, 21.245], [7.429, 8.266, 22.96], [3.923, 5.544, 23.161], [5.568, 0.656, 17.503], [3.928, 0.298, 23.154], [5.674, 4.432, 23.452], [2.176, 3.057, 24.922], [4.369, 1.235, 19.955], [9.303, 1.68, 21.079], [7.742, 0.704, 12.571], [0.422, 7.018, 24.544], [9.378, 6.861, 20.742], [3.958, 7.74, 20.71], [9.173, 0.611, 24.968], [9.865, 6.067, 17.628], [7.426, 5.544, 23.161], [2.171, 4.43, 23.451], [3.926, 3.019, 22.965], [1.845, 3.863, 12.872], [9.737, 2.221, 14.937], [2.133, 4.214, 21.33], [7.441, 2.359, 17.256], [5.417, 3.758, 18.105], [8.87, 8.473, 17.136], [0.157, 3.942, 19.203], [9.19, 3.992, 12.936], [7.104, 7.943, 12.513], [0.103, 9.094, 19.15], [7.436, 6.486, 19.117], [0.616, 2.019, 17.118], [2.929, 3.152, 18.926], [3.836, 9.101, 16.613], [2.155, 5.429, 18.486], [9.302, 6.822, 13.34], [5.688, 1.309, 14.024], [3.729, 5.776, 9.984], [3.994, 9.176, 19.236], [9.911, 0.14, 13.299], [2.274, 8.572, 14.811], [5.1, 4.923, 14.314], [9.065, 0.59, 17.676], [3.673, 8.202, 12.864]]}, "structure_after_r2SCAN": {"cell_angstrom": [10.5, 10.5, 30.0], "elements": "O O O O O Si Si O Si Si Si Si O O O O O O Si O O O Si O Si Si O Si Si O O O O O O Si O O O O Si O O O O Si Si Si O O O Si Si Si O O O O O O O Si O O O Si O O Si Si O O Hf Hf O Hf Hf O Hf O O O O O Hf O O O O Hf O O Hf Hf Hf Hf Hf O Hf O O Hf Hf O O O O O O O O Hf O O Hf O Hf O O O O O Hf O O Hf O O O O O Hf O O O O Hf O Hf O O O Hf O Sr O O Sr O Sr O O O O O Sr O Sr Sr Sr Sr Sr O Sr O Sr O Sr", "tags": "111000101010110100111100010011000101110011101011010100111101110001110000212121122211121111122121111122212111222222222221211111122122211121121222111111111111111111111111", "positions_angstrom": [[7.521, 0.59, 9.721], [1.172, 8.195, 9.624], [0.23, 8.447, 12.239], [3.056, 2.138, 5.145], [9.836, 2.84, 7.438], [6.588, 8.017, 8.394], [8.46, 4.066, 11.342], [6.633, 6.939, 7.19], [2.605, 8.958, 9.731], [5.746, 5.693, 6.702], [8.841, 3.389, 14.317], [9.728, 3.36, 5.883], [9.477, 9.508, 10.266], [9.307, 4.762, 15.177], [7.892, 8.933, 8.24], [4.372, 3.243, 12.393], [4.562, 0.267, 6.312], [6.863, 2.815, 7.378], [6.579, 6.711, 11.396], [3.064, 6.566, 16.306], [7.503, 2.827, 11.078], [6.568, 7.279, 9.865], [1.737, 2.535, 5.978], [1.404, 1.349, 7.055], [3.181, 6.99, 6.558], [0.135, 5.446, 9.945], [0.522, 5.616, 8.387], [4.098, 9.515, 7.179], [10.469, 8.273, 10.672], [5.742, 9.439, 14.129], [2.936, 9.624, 8.33], [5.341, 8.984, 8.068], [10.031, 4.957, 6.008], [1.045, 1.622, 12.164], [1.696, 6.51, 6.156], [1.668, 1.25, 10.737], [6.21, 7.016, 14.844], [8.403, 8.59, 14.59], [3.284, 7.019, 8.192], [5.412, 4.876, 8.064], [4.496, 2.434, 11.015], [2.196, 10.225, 10.751], [5.175, 6.21, 11.927], [1.871, 3.975, 6.747], [5.481, 1.141, 11.309], [6.883, 3.196, 5.783], [2.306, 6.924, 14.93], [10.743, 5.172, 15.875], [3.531, 8.483, 6.056], [2.89, 6.035, 13.707], [0.426, 2.668, 5.023], [6.876, 8.274, 14.081], [5.512, 3.273, 8.178], [0.095, 1.511, 8.01], [9.503, 4.267, 10.149], [7.629, 5.442, 11.594], [1.374, 5.147, 10.912], [9.789, 6.78, 10.484], [6.562, 4.777, 5.653], [3.006, 2.166, 10.46], [0.603, 1.591, 9.544], [8.608, 10.104, 9.035], [9.449, 0.382, 7.912], [4.343, 6.039, 5.978], [8.344, 2.953, 5.175], [7.146, 1.232, 11.142], [5.251, 3.15, 9.759], [3.682, 8.129, 10.527], [0.892, 5.282, 6.848], [4.426, 1.811, 5.936], [4.299, 2.592, 7.359], [5.72, 2.302, 5.088], [8.03, 1.326, 24.132], [9.861, -0.201, 19.226], [2.777, 0.183, 24.551], [1.087, 7.722, 20.448], [4.529, 1.333, 24.132], [4.818, 5.93, 18.783], [6.372, 9.963, 18.979], [2.774, 5.436, 24.559], [1.027, 2.586, 22.553], [9.777, 7.876, 24.501], [8.311, 3.529, 18.82], [8.104, 8.788, 18.754], [4.27, 2.576, 20.431], [6.282, 0.182, 24.555], [0.636, 6.558, 15.038], [6.389, 8.965, 20.819], [4.237, 2.436, 15.479], [8.232, 2.422, 20.512], [6.251, 3.5, 20.721], [1.024, 5.111, 22.745], [4.525, 6.586, 24.129], [3.001, -0.13, 19.316], [9.778, 9.244, 23.023], [6.432, 4.867, 19.074], [8.045, 7.533, 20.398], [9.774, 3.813, 20.93], [9.756, 4.912, 19.101], [1.185, 0.821, 19.051], [9.775, 5.434, 24.562], [1.026, 1.329, 24.132], [6.278, 9.247, 23.026], [7.791, 0.852, 19.37], [6.277, 5.438, 24.559], [6.352, 6.366, 20.706], [1.344, 4.04, 15.762], [3.243, 0.245, 17.329], [8.03, -0.139, 22.734], [6.276, 2.624, 24.506], [9.778, 2.621, 24.515], [2.776, 9.25, 23.023], [2.774, 7.877, 24.495], [1.026, 7.837, 22.542], [8.028, 6.583, 24.131], [1.026, -0.136, 22.737], [9.777, 3.993, 23.04], [8.036, 2.584, 22.553], [6.273, 7.879, 24.501], [2.623, 6.544, 20.074], [4.528, 7.838, 22.543], [7.263, 3.203, 14.54], [1.139, 2.424, 20.401], [2.785, 8.988, 20.856], [9.705, 8.988, 20.91], [4.641, 1.825, 17.239], [2.818, 1.229, 20.855], [8.032, 7.833, 22.545], [4.526, 5.11, 22.746], [6.102, 0.307, 17.097], [4.53, -0.136, 22.739], [6.277, 3.998, 23.037], [2.779, 2.624, 24.507], [4.941, 0.826, 19.553], [9.893, 1.301, 20.662], [7.748, 0.652, 12.479], [1.025, 6.585, 24.129], [9.967, 6.476, 20.357], [4.518, 7.336, 20.292], [9.776, 0.178, 24.553], [10.475, 5.769, 17.37], [8.029, 5.11, 22.745], [2.774, 3.997, 23.036], [4.529, 2.586, 22.55], [1.89, 3.815, 12.906], [9.672, 2.128, 14.876], [2.732, 3.798, 20.929], [7.989, 1.921, 16.89], [5.911, 3.348, 17.815], [9.554, 8.214, 16.735], [0.708, 3.539, 18.75], [9.28, 3.887, 12.779], [7.181, 7.831, 12.451], [0.781, 8.766, 18.788], [8.009, 6.085, 18.771], [1.195, 1.73, 16.715], [3.38, 2.723, 18.589], [4.424, 8.651, 16.279], [2.696, 5.024, 18.044], [9.421, 6.7, 13.141], [5.727, 1.344, 13.862], [3.643, 5.743, 9.992], [4.59, 8.768, 18.838], [9.912, 0.069, 13.175], [2.467, 8.515, 14.702], [5.149, 4.922, 14.19], [9.688, 0.194, 17.283], [3.884, 8.279, 12.742]]}, "run_times": ["melt and quench of 2 cells with the learned potential PET-MAD, 64 runs (168 atoms): 3,206 to 5,577 s each on 4 vCPUs (AMD EPYC, Intel Xeon).", "r²SCAN relaxation, 128 runs (168 atoms): 98 to 1,326 s each on 16 vCPUs (AMD EPYC, Intel Xeon).", "HSE06 single point, 4 runs (168 atoms): 426 to 1,154 s each on 16 vCPUs (AMD EPYC, Intel Xeon)."]}